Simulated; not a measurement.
{"film": "Cu", "face": "Cu(111)", "precursor": "Cu(dmap)2", "co_reactants": ["CH3CH(CH3)OH"], "abbreviations": {"Hdmap": "1-dimethylamino-2-propanol, C5H13NO", "dmap": "1-dimethylamino-2-propoxide, C5H12NO"}, "about": "A calculated cycle of thermal atomic layer deposition (ALD), in growth on one face of the film itself, so it says nothing of nucleation on another material. Its values are calculated, and use a measurement only where they say so. The precursor and the process may never have been tried, and volatility wasn't calculated. * marks an adsorbed species, (g) a gas and (s) a solid. Formulas show which atoms are joined, and no multiple bonds.", "caveat": "In rev-vdW-DF2's tests of this slab with Cl, CO and an adatom, a finer k-mesh than the energies' moved an energy of adsorption by up to 0.02 eV (1.4%), a wider cell (where the site was the same) by 0.03 eV (2.2%), and more held layers by 0.04 eV (3.0%), where the percentages are of those energies' mean size.", "series": ["Thermal ALD on Cu(111) with CH3CH(CH3)OH, in which the metal's precursor changes", "Thermal ALD on Cu(111) from Cu(dmap)2, in which the co-reactant changes", "Thermal ALD from Cu(dmap)2 and CH3CH(CH3)OH, in which the film or its face changes"], "conditions": "Cu(dmap)2 at 10 Pa for 2 s, then CH3CH(CH3)OH at 100 Pa for 10 s, each followed by 5 s in vacuum.", "method": {"slab": "The slab was cut from the crystal at rev-vdW-DF2's lattice (a = 3.608 Å), and is 6.2 Å thick, with its lowest 50% of atoms held.", "dft": "Plane-wave PAW DFT in our DFT code. Each adsorbed fragment and each step was calculated alone on a slab about 11 to 14 Å wide. Learned potentials proposed poses and paths, and rev-vdW-DF2 gave the structures and the adsorbates' harmonic vibrations. r²SCAN+rVV10, optB88-vdW and RPBE are single points on those. optB88-vdW is close kin to rev-vdW-DF2, so their agreement shows little. RPBE has no dispersion, and can leave a molecule unbound on those structures, which acts as a false barrier to its landing, so its kinetics means little for bulky precursors.", "network": "The steps were listed by rule: the loss of each ligand, the scissions of small fragments, chosen transfers of H and of ligands, and the ways to volatile products. A step outside that list may be faster. A metal complex or silane that any of our cycles doses is taken only in the pose in which it lands, even where a step makes it on the face. Some have a form that is lower by 0.2 to about 2 eV, so such a step can be far too slow. A larger ligand breaks down only by the one or two routes that a rough search with the learned potential PET-MAD found easiest, and takes H in one order. That choice matters: for one Ru precursor, adding other cycles' carbon fragments cut the growth 7 to 600 times, and the precursor's own deposition thousands of times.", "rates": "Harmonic transition-state theory, on the adsorbates' own modes less a saddle's lowest, with those under 50 cm⁻¹ raised to that, and ideal gases with their full entropy. There's no tunnelling, and equivalent paths count once. Diffusion and a molecule's landing in its adsorbed state are assumed to have no barrier. An atom joins or leaves a solid, with no barrier, as a bare adatom. On a flat face a lone one usually lies well above the solid, so the last ligand may leave more easily at a real step or island. A metal atom can also do so with one of the face's O, as at a kink, and in a further run with one halogen. Either can give etching, which may or may not be real. Where DFT's layers of a compound film's own elements, or of Al or Zn, gather into islands, atoms also pass straight between those and the solids, which can speed etching as well as growth, though a step's values are a lone adatom's. Other atoms first have to leave theirs.", "simulation": "Our own mean-field rate equations, with 15 sites a nm² and nothing fitted to measurements, ran from the clean face for up to 100 cycles. Residues can go on building up for thousands, so even a growth that isn't marked as still changing may later fall, or stop. By-products never return, one with a metal, Si or B but no C or H leaves no faster than its vapour pressure in that functional allows (where it isn't also a reactant, and the calculated solids and 100 Pa of O2 can make it up; RPBE's is often many powers of ten above the others', and can give false etching), and the face keeps its structure. In a cycle, residues stay on top and block the face, and a solid that their chemical potentials favour is only noted. The precursor was also run by itself, on the steps that all its cycles on this face share, and once more with its metal's carbides, nitrides, oxides and phosphides free to grow and one atomic layer of the film within reach. Any carbon of its own can also become graphite, with no barrier, in a third such run, and in no other. In those three its own O, and its N except on a nitride, are crowded as its other fragments are. No other solid has a surface of its own, so the model can miss the growth of an oxide that ends a real window. The cycles ended sooner only where they repeated exactly, or were very slow to integrate. Any others are marked as still changing if their deposit varied by over 5% plus 0.005 atoms a nm² in the last 30, unless they swing. A swing's mean can depend on the time steps. Bare foreign adatoms that are under 1e-20 a site name no solid, unless the face also holds islands of them, or bare carbon chains.", "crowding": "A fragment's binding weakens as in DFT's layers of it, or of one with the same two or more atoms other than H, and steeply beyond the densest, which a small cell can make too sharp for a large ligand. Any other, and NH3, is raised by the layer's spreading pressure times its van der Waals footprint, and if it's volatile by at most its binding. Any attraction in DFT's layers is left out, unless single atoms gather into islands. A gas with a calculated vapour pressure counts as volatile above 1e-4 Pa, a sharp switch that can itself start or stop the growth. Only this cycle's own layers lend their curves, so another cycle on this face may crowd the same fragment differently. A molecule that may lie on top of the layer takes almost no room, so one that evaporates slowly can pile up past a layer. A metal complex's saddle is raised as its reactants are, and any other by the mean of its two sides. There are no hydrogen bonds between unlike species, so NH3 and H2O are hindered too much. In 5678 of our rev-vdW-DF2 calculations of a fragment or a saddle in a layer of another, made after this rule was chosen, the mean rise was 0.52 eV, and 0.80 eV by this rule, whose mean error was 0.50 eV (77% of the rises' mean size). 40% of those layers were of O, CO, Cl or F, and 75% on pure metals. A full layer can jam, since a step's products need their whole size in it, which can give a false lack of growth. Growth can be very sensitive to those sizes: making one residue 7% smaller cut one cycle's a hundredfold, and giving fragments that differ only in H their own sizes, in place of one, moved some onsets by over 200 K, in several functionals alike. The model also assumes that H crowds only H, that bare metal atoms crowd only each other, that a co-reactant's own O, N, halogen, Si, B, Al or Zn species crowd only each other (but for O beside a halide or oxide precursor), and that all the rest crowd each other. In DFT's layers those groups do crowd each other. The assumption stands in for a real layer's defects and for reactions on top of it, so the groups' amounts can add up to more than a real face holds. One further run has a single group. Where a layer was calculated in two cells, and its lone fragment binds more strongly in the wider one than in the narrower, that gain is left out, as is any smaller repulsion."}, "checks_against_measurements": ["This model missed our pass mark against published processes (70% of each outcome right, and temperatures within 50 K, better than guessing their median and 75% in order). So did an earlier version, whose cases guided its changes. It ran at its own doses, on flat faces, and is fitted to no case, but wasn't built blind to any. Growth counted, self-limited or not, at any temperature that the paper tried, unless one foreign solid stayed favoured. The figures are rev-vdW-DF2's. Its new cases are too few for a pass. Of 6 processes that grew the metal, it grew it in 3, but all of those are just old cases with one more dose. In 6 that grew an oxide or a nitride, it grew no metal, but nothing else either. For 7 precursors, its temperatures of decomposition were a mean 219 K from the published ones (42% of the absolute temperature; +162 K with its sign), or 120 K (23%; +40 K) if their carbon can become graphite, against 85 K for guessing their median. Many of the published ones are only upper bounds, and one is disputed. On the old cases, which are no test of the changes, it grew the metal in 19 of the 24 that did (RPBE in 4, and rev-vdW-DF2 in 2 if every adsorbate crowds every other), and wrongly in 3 of the 11 that didn't. It was off by 78 K (16%; +58 K) in 18 lowest reported temperatures of growth, against 47 K for guessing, and by 267 K (50%; +255 K) in 8 of decomposition, or 126 K (24%; +37 K) with graphite, against 86 K. Temperatures outside 50 to 650 °C count as those ends, and without graphite 9 of the 15 precursors didn't decompose below 650 °C. Most of the processes that grew the metal burn the ligands of Ru, Rh or Ir, and none confirms the model's growth from a chloride, or of a silicide or an aluminide.", "The model also missed our pass mark on published processes for Co, Cu, Ni, Pt, W and four nitrides, with no silicide or aluminide among them. They were listed beforehand, but the model was then changed after runs on closely related cycles, and a few weren't calculated. In rev-vdW-DF2 it grew the metal in 13 of 15 that did (7 if every adsorbate crowds every other, and 4 in RPBE), though two of those were only a Cu precursor's own decomposition. The count stayed at 13 until more of nitrogen's steps were added, which made it 14, but that came after these results had been seen, so the gain is no test. It grew the metal in just 2 of 12 more that had been set aside as poorer tests. It grew a conducting nitride in 2 of 10 that did, and only from 450 °C. Of 28 that gave an oxide, another nitride or nothing, it wrongly grew the conductor in 11 (4 with that crowding), and nothing in 14. With O₂ or O₃ as the only co-reactant, all 12 processes of Co, Cu, Ni and W really gave oxides, but it gave the metal in 7. It was off by a mean 122 K (23% of the absolute temperature; +89 K with its sign) in 11 lowest reported temperatures of growth, most of all on the nitrides, against 79 K for guessing their median. In 11 temperatures of decomposition, many only bounds and none on Cu or Ni, it was off by 264 K (51%; +264 K), or 135 K (26%; +84 K) with graphite, against 66 K. Those figures count as 650 °C the 2 that didn't grow below that, and the 7 that didn't decompose (1 with graphite).", "Against the tabulated enthalpies of 26 whole reactions of 12 precursors (halides, carbonyls and RuO₄), for each molecule of precursor, the mean absolute error was 1.57 eV (47% of the mean size) in rev-vdW-DF2, 1.59 (47%) in r²SCAN+rVV10, 1.94 (57%) in optB88-vdW and 1.76 (52%) in RPBE. Every one was too far uphill in every method, so the methods' spread doesn't show this error. VASP repeated three of them in all but RPBE, and was a further 0.05 to 0.36 eV uphill (2% to 13% of the error). In rev-vdW-DF2, 93 differences between them of over 0.3 eV (5.1 on average) were 15% off, and 95% had the right sign. So rev-vdW-DF2 missed our pass mark (0.5 eV and 15%). For 3 that burn two precursors' ligands, the mean absolute error was 5.53 eV (8.9% of the mean size) in rev-vdW-DF2, 4.46 (7.1%) in r²SCAN+rVV10, 5.67 (9.1%) in optB88-vdW and 4.88 (7.8%) in RPBE. So rev-vdW-DF2 missed our pass mark (the same).", "Against 15 barriers of small molecules on Ru, Rh, Ir and NiAl, derived from measurements (three are those of functionals that match molecular beams, one of them RPBE), the mean absolute error was 0.41 eV (46% of the mean size) in rev-vdW-DF2, 0.50 (55%) in r²SCAN+rVV10, 0.35 (39%) in optB88-vdW and 0.16 (18%) in RPBE. On average rev-vdW-DF2 put the 7 from the gas 0.56 eV (77%) too low, the 5 splittings on the surface 0.29 eV (31%) too low and the 3 recombinations 0.28 eV (22%) too high. In rev-vdW-DF2, 29 differences between them of over 0.2 eV (0.87 on average) were 58% off, and 86% had the right sign. So rev-vdW-DF2 missed our pass mark (0.2 eV and 25%, with differences under 50% off and 85% right in sign). RPBE met it. Trends between faces are barely tested. No measured case had a halogen, a precursor or a large ligand, or was on Mo or a silicide.", "Against 9 binding energies of H, O and small molecules on Ru, Rh and Ir, derived from measurements, the mean absolute error was 0.33 eV (29% of the mean size) in rev-vdW-DF2, 0.49 (43%) in r²SCAN+rVV10, 0.33 (29%) in optB88-vdW and 0.29 (25%) in RPBE. In rev-vdW-DF2, all of them were too strong. RPBE's error is mostly that of NH₃ and two alkanes, which it binds too weakly or not at all. In rev-vdW-DF2, 7 differences between them of over 0.2 eV (0.61 on average) were 25% off, and 100% had the right sign. So rev-vdW-DF2 missed our pass mark (0.2 eV and 25%, with differences under 50% off and 85% right in sign). Trends between faces are barely tested. No measured case had a halogen, a precursor or a large ligand, or was on Mo or a compound."], "this_network": {"fragments": 102, "steps": {"with a saddle": 156, "with no saddle on their lowest proposed path": 1, "with an estimated top": 1}, "layers": 17}, "how_steps_are_given": "Each functional's list is the reaction energy and the barrier (electronic, in eV), and log10 of the rate constant per second at 200, 300 and 400 °C. All are for the bare face, and count from reactants that lie apart, so crowding changes them. A rate is the constant times each reactant's coverage, and a landing's is for one site at its dose's pressure. The bonds and the prefactor are rev-vdW-DF2's, and the prefactor goes with the electronic barrier at 300 °C. The lists of fastest steps rank only scissions, chosen transfers and desorption, and not additions or most other reverse steps, which may be faster.", "cycle": {"simulation": "rev-vdW-DF2's at 50 °C", "outcome": "unlimited growth", "its last cycle's balance for each Cu atom, to two figures, without traces but with side reactions, which an endless supply of gas can make huge": "Cu(dmap)2(g) → Cu(s) + 0.32 Hdmap(g) + 1.7 CH3N(CH3)CH2C(CH3)O(g) + 0.68 H2(g)", "route": "One closed route along that cycle's net flows, for one unit of Cu. Others run beside it, so its net reaction needn't be the balance. On balance this route takes up no CH3CH(CH3)OH.", "net": {"reaction": "Cu(dmap)2(g) → Cu(s) + 2 CH3N(CH3)CH2C(CH3)O(g) + H2(g)", "electronic energy, and free energy at 200, 300 and 400 °C with each gas at 1 bar, in eV": {"rev-vdW-DF2": [0.31, -1.78, -2.15, -2.52], "r²SCAN+rVV10": [0.69, -1.4, -1.77, -2.14], "optB88-vdW": [0.39, -1.7, -2.07, -2.44], "RPBE": [-0.35, -2.44, -2.81, -3.18]}, "agreement": "The functionals agree on the sign at 300 °C, where they differ by up to 1.04 eV, or 47% of its mean size.", "by_other_methods": {"about": "Enthalpy at 298 K, partly from measurement. The gases and the solid's free atoms are in each method, in Gaussians, with rev-vdW-DF2's vibrations. The atoms condense by their elements' measured enthalpies of sublimation (CRC Handbook, 2000), and a compound forms from its elements in rev-vdW-DF2. It has no spin–orbit coupling, whose lowering of a heavy atom would put deposition further downhill. No rate or simulation uses it. Against the tabulated enthalpies of 12 reductions of gaseous halides and oxides by H₂, the mean absolute error was 0.46 eV (20% of the mean size) in ωB97M-V, 0.55 (23%) in ωB97M(2) and 0.35 (15%) in CCSD(T). So ωB97M-V missed our pass mark (0.5 eV and 15%). On the 26 reactions by which the slabs' methods were checked, the mean absolute error was 0.72 eV (21% of the mean size) in ωB97M-V, 0.85 (25%) in ωB97M(2) and 0.32 (9.4%) in CCSD(T). On the 3 that burn ligands, the mean absolute error was 1.68 eV (2.7% of the mean size) in ωB97M-V, 1.68 (2.7%) in ωB97M(2) and 0.32 (2.1%) in CCSD(T) (on the 1 that gave a value). No scored case had Rh or Ir.", "enthalpy_at_25_°C_eV": {"ωB97M-V": 0.3, "ωB97M(2)": 0.35}}}, "doses": [{"dose": "Cu(dmap)2", "sum": "Cu(dmap)2(g) → Cu(s) + 2 CH3N(CH3)CH2C(CH3)O(g) + H2(g)", "steps": [{"step": "Cu(dmap)2(g) → Cu(dmap)2*", "rev-vdW-DF2": [-2.25, 0.0, 3.7, 3.7, 3.6], "r²SCAN+rVV10": [-2.65, 0.0, 3.7, 3.7, 3.6], "optB88-vdW": [-2.51, 0.0, 3.7, 3.7, 3.6], "RPBE": [0.02, 0.02, -2.1, -1.9, -1.8]}, {"step": "Cu(dmap)2* → Cu(CH3N(CH3)CH2C(CH3)O)(dmap)* + H*", "times": "2", "rev-vdW-DF2": [0.14, 0.81, 6.4, 7.6, 8.5], "r²SCAN+rVV10": [0.08, 0.78, 6.6, 7.8, 8.7], "optB88-vdW": [0.21, 0.86, 5.8, 7.1, 8.1], "RPBE": [-0.06, 0.95, 4.8, 6.4, 7.4], "bonds_at_the_saddle": "C–H 1.72 Å", "log10_prefactor": 14.7}, {"step": "Cu(CH3N(CH3)CH2C(CH3)O)(dmap)* → Cu(dmap)* + CH3N(CH3)CH2C(CH3)O*", "times": "2", "note": "Its lowest proposed path had no saddle. Any further barrier is the height of a pose on that path over the lowest one.", "rev-vdW-DF2": [0.1, 0.14, 11.6, 11.9, 12.1], "r²SCAN+rVV10": [0.0, 0.1, 12.1, 12.5, 12.7], "optB88-vdW": [0.13, 0.13, 11.3, 11.6, 11.9], "RPBE": [0.32, 0.37, 9.3, 10.0, 10.5], "log10_prefactor": 13.2}, {"step": "Cu(dmap)* → Cu* + dmap*", "rev-vdW-DF2": [0.28, 0.6, 7.0, 8.0, 8.8], "r²SCAN+rVV10": [0.29, 0.63, 6.6, 7.7, 8.5], "optB88-vdW": [0.26, 0.57, 7.2, 8.2, 8.9], "RPBE": [0.52, 0.63, 6.7, 7.8, 8.5], "bonds_at_the_saddle": "Cu–N 3.01 Å", "log10_prefactor": 13.3}, {"step": "Cu(dmap)* + dmap* → Cu(dmap)2*", "rev-vdW-DF2": [0.47, 0.73, 5.4, 6.7, 7.6], "r²SCAN+rVV10": [0.74, 0.88, 3.7, 5.3, 6.5], "optB88-vdW": [0.4, 0.66, 6.1, 7.3, 8.1], "RPBE": [0.17, 0.76, 5.1, 6.4, 7.4], "bonds_at_the_saddle": "Cu–O 2.57 Å", "log10_prefactor": 13.1}, {"step": "CH3N(CH3)CH2C(CH3)O* → CH3N(CH3)CH2C(CH3)O(g)", "times": "2", "rev-vdW-DF2": [0.86, 0.86, 9.5, 10.9, 11.9], "r²SCAN+rVV10": [1.2, 1.2, 5.9, 8.0, 9.4], "optB88-vdW": [1.0, 1.0, 8.0, 9.7, 10.9], "RPBE": [-0.52, 0.0, 13.0, 13.1, 13.1], "log10_prefactor": 18.5}, {"step": "2 H* → H2*", "rev-vdW-DF2": [0.37, 0.91, 4.5, 6.2, 7.4], "r²SCAN+rVV10": [0.67, 1.01, 3.6, 5.4, 6.7], "optB88-vdW": [0.27, 0.94, 4.3, 6.0, 7.2], "RPBE": [0.19, 0.94, 4.3, 6.0, 7.2], "bonds_at_the_saddle": "H–H 1.00 Å", "log10_prefactor": 14.2}, {"step": "H2* → H2(g)", "rev-vdW-DF2": [0.04, 0.04, 11.2, 11.1, 11.0], "r²SCAN+rVV10": [0.05, 0.05, 11.1, 11.1, 11.0], "optB88-vdW": [0.05, 0.05, 11.1, 11.0, 11.0], "RPBE": [-0.02, 0.0, 11.9, 11.6, 11.5], "log10_prefactor": 11.4}, {"step": "Cu* → Cu(s)", "reaction_energy_eV": {"rev-vdW-DF2": -0.81, "r²SCAN+rVV10": -0.97, "optB88-vdW": -0.76, "RPBE": -0.7}}]}]}, "competing_reactions": {"fastest_steps_of_each_reactant_and_ligand": {"Cu(dmap)2*": [{"step": "Cu(dmap)2* → Cu(dmap)* + dmap*", "rev-vdW-DF2": [-0.47, 0.26, 9.4, 9.9, 10.2], "r²SCAN+rVV10": [-0.74, 0.14, 10.6, 10.9, 11.1], "optB88-vdW": [-0.4, 0.27, 9.3, 9.8, 10.2], "RPBE": [-0.17, 0.59, 5.8, 6.9, 7.7], "bonds_at_the_saddle": "Cu–O 2.57 Å", "log10_prefactor": 12.1}, {"step": "Cu(dmap)2* → Cu(CH3N(CH3)CH2C(CH3)O)(dmap)* + H*", "values": "as above"}, {"step": "Cu(dmap)2* + H* → Cu(dmap)* + Hdmap*", "note": "Its top is the highest of several saddles.", "rev-vdW-DF2": [-0.18, 0.75, 6.0, 7.3, 8.2], "r²SCAN+rVV10": [-0.1, 0.9, 4.3, 5.9, 7.1], "optB88-vdW": [-0.13, 0.77, 5.6, 7.0, 8.0], "RPBE": [-0.28, 0.86, 4.8, 6.3, 7.4], "bonds_at_the_saddle": "Cu–O 1.95 Å, O–H 1.49 Å", "log10_prefactor": 13.8}, {"step": "Cu(dmap)2* → Cu(dmap)2(g)", "rev-vdW-DF2": [2.25, 2.25, -5.4, -1.3, 1.5], "r²SCAN+rVV10": [2.65, 2.65, -9.7, -4.8, -1.5], "optB88-vdW": [2.51, 2.51, -8.2, -3.6, -0.4], "RPBE": [-0.02, 0.0, 13.0, 13.1, 13.1], "log10_prefactor": 18.4}], "CH3CH(CH3)OH*": [{"step": "CH3CH(CH3)OH* → CH3CH(CH3)OH(g)", "rev-vdW-DF2": [0.54, 0.54, 11.0, 11.8, 12.4], "r²SCAN+rVV10": [0.72, 0.72, 9.0, 10.2, 11.0], "optB88-vdW": [0.62, 0.62, 10.1, 11.1, 11.8], "RPBE": [-0.18, 0.0, 13.0, 13.1, 13.1], "log10_prefactor": 16.6}, {"step": "CH3CH(CH3)OH* → CH3CH(CH3)O* + H*", "rev-vdW-DF2": [-0.13, 1.09, 3.1, 4.8, 6.0], "r²SCAN+rVV10": [-0.41, 1.03, 3.8, 5.4, 6.5], "optB88-vdW": [-0.12, 1.13, 2.7, 4.5, 5.7], "RPBE": [0.24, 1.33, 0.6, 2.7, 4.3], "bonds_at_the_saddle": "O–H 1.40 Å", "log10_prefactor": 14.4}, {"step": "CH3CH(CH3)OH* → CH3C(CH3)OH* + H*", "rev-vdW-DF2": [0.96, 1.33, 0.4, 2.6, 4.1], "r²SCAN+rVV10": [0.82, 1.33, 0.4, 2.6, 4.1], "optB88-vdW": [1.02, 1.39, -0.2, 2.1, 3.7], "RPBE": [1.34, 1.42, -0.5, 1.7, 3.3], "bonds_at_the_saddle": "C–H 2.60 Å", "log10_prefactor": 14.3}], "dmap*": [{"step": "dmap* → CH3N(CH3)CH2C(CH3)O* + H*", "rev-vdW-DF2": [0.72, 1.18, 2.8, 4.7, 6.1], "r²SCAN+rVV10": [0.82, 1.28, 1.8, 3.8, 5.3], "optB88-vdW": [0.74, 1.22, 2.4, 4.4, 5.8], "RPBE": [0.42, 1.1, 3.7, 5.4, 6.7], "bonds_at_the_saddle": "C–H 1.68 Å", "log10_prefactor": 15.1}]}, "the_precursor_alone": {"about": "One dose and purge of the precursor on the clean face at 400 °C, in rev-vdW-DF2's simulation.", "gases_given_off_less_taken_up_per_nm2": {"CH3N(CH3)CH2C(CH3)O(g)": 250000, "Cu(dmap)2(g)": -120000, "H2(g)": 120000, "Hdmap(g)": 360}, "left_on_each_nm2": {}, "one_of_its_routes": "Cu(dmap)2(g) → Cu(s) + 2 CH3N(CH3)CH2C(CH3)O(g) + H2(g)", "steps": [{"step": "Cu(dmap)2(g) → Cu(dmap)2*", "values": "as above"}, {"step": "Cu(dmap)2* → Cu(dmap)* + dmap*", "values": "as above"}, {"step": "Cu(dmap)* → Cu* + dmap*", "values": "as above"}, {"step": "dmap* → CH3N(CH3)CH2C(CH3)O* + H*", "times": "2", "values": "as above"}, {"step": "CH3N(CH3)CH2C(CH3)O* → CH3N(CH3)CH2C(CH3)O(g)", "times": "2", "values": "as above"}, {"step": "2 H* → H2*", "values": "as above"}, {"step": "H2* → H2(g)", "values": "as above"}, {"step": "Cu* → Cu(s)", "values": "as above"}]}, "by_thermodynamics": {"about": "Each reactant's most favourable overall reaction by itself or with the film, whatever its rate, among the calculated solids and this network's gases, by rev-vdW-DF2's free energy at 300 °C.", "Cu(dmap)2": {"reaction": "Cu(dmap)2(g) → Cu(s) + 3 C(s) + CO2(g) + N2(g) + 6 CH4(g)", "electronic energy, and free energy at 200, 300 and 400 °C with each gas at 1 bar, in eV": {"rev-vdW-DF2": [-3.91, -9.41, -10.43, -11.43], "r²SCAN+rVV10": [-3.74, -9.24, -10.25, -11.26], "optB88-vdW": [-3.98, -9.49, -10.5, -11.51], "RPBE": [-5.63, -11.13, -12.14, -13.15]}, "agreement": "The functionals agree on the sign at 300 °C, where they differ by up to 1.89 eV, or 17% of its mean size."}, "CH3CH(CH3)OH": {"reaction": "CH3CH(CH3)OH(g) → 1/2 C(s) + 1/2 CO2(g) + 2 CH4(g)", "electronic energy, and free energy at 200, 300 and 400 °C with each gas at 1 bar, in eV": {"rev-vdW-DF2": [-0.65, -1.7, -1.89, -2.07], "r²SCAN+rVV10": [-0.63, -1.68, -1.87, -2.05], "optB88-vdW": [-0.7, -1.75, -1.94, -2.12], "RPBE": [-0.94, -1.99, -2.18, -2.36]}, "agreement": "The functionals agree on the sign at 300 °C, where they differ by up to 0.31 eV, or 16% of its mean size."}}, "decomposition_in_the_gas": {"method": "Single points in Gaussian bases in our DFT code, on PBE0-D3(BJ) structures, for the single steps that a search with the learned potential OrbMol-v2 found likeliest. Saddles have transition-state theory's rates, and bonds that break without one a ceiling, from rejoining at every collision. The rates are for 10 Pa of the vapour in 100 Pa of N2, and are forward ones alone, so less is lost where the products rejoin. Surfaces, chains and routes of several steps aren't counted, and can be far faster. Against 5 measured rates of silanes' and aluminium alkyls' eliminations at high pressure, the rates were off by a mean factor of 18.1 in ωB97M-V, 19.8 in PBE0-D3(BJ) and 86.0 in r²SCAN-D4. As free-energy barriers, in ωB97M-V, 8 differences between them of over 0.2 eV (0.68 on average) were 29% off, and 100% had the right sign. So ωB97M-V missed our pass mark (tenfold, with differences under 50% off and 85% right in sign). No transition metal's rate was checked, nor the slowing at low pressure. These rates aren't in the simulation.", "Cu(dmap)2": {"fastest_at_400_°C": "Cu(dmap)2 → CuH(dmap) + CH3N(CH3)CH2C(CH3)O", "log10 of the calculated channels' forward rate per second at 200, 300 and 400 °C": {"ωB97M-V": [-3.4, -0.4, 1.7], "PBE0-D3(BJ)": [-2.5, 0.4, 2.4], "r²SCAN-D4": [-1.3, 1.3, 3.2], "ωB97M(2)": [-3.2, -0.2, 1.9]}}, "CH3CH(CH3)OH": {"fastest_at_400_°C": "CH3CH(CH3)OH → CH3CHCH2 + H2O", "log10 of the calculated channels' forward rate per second at 200, 300 and 400 °C": {"ωB97M-V": [-16.1, -10.9, -7.3], "PBE0-D3(BJ)": [-15.7, -10.5, -6.9], "r²SCAN-D4": [-14.0, -9.2, -5.6], "ωB97M(2)": [-16.6, -11.3, -7.6], "CCSD(T)": [-16.9, -11.6, -7.8]}}}}, "simulated_growth": {"about": "Simulated every 25 °C. Growth is the metal's atoms a nm² in the last cycle, and counts from 0.15. It's unlimited, as in chemical vapour deposition, if it's over 30 or if a dose of the precursor by itself still deposits over a quarter as much after 200 to 1,900 s of it, on the shared steps, which lack any traps or routes that this cycle's add. That deposit may then still be changing, by tenfold or more. What one reactant deposits otherwise is named at about that share, and etching is a net loss of the metal. Such rates assume an endless supply of gas. Self-limited growth needn't be saturated, since the cycle may clear the residues that stop a reactant by itself. A window is where growth is self-limited, the metal's share of the deposit is within 9 at.% of the film's, the precursor doesn't go on depositing with its residues, and no foreign solid is named. One is named only if it's favoured at the end of every dose (in unlimited growth, of the precursor's), among the elements and the incomplete set of compounds, nearly all binary, that were calculated. The face also has to hold over one atom a nm² of each of its foreign elements, even if only in whole ligands, so a solid may be favoured within a window too. Of several, the one that gains most for each of its atoms is named, though another may be more stable. All four functionals put every checked deposition from a halide, a carbonyl or RuO4 too far uphill, by about half of its enthalpy's mean size, so a lack of growth, or etching, may be false even where they agree.", "doubt": "Published ALD with this precursor runs at 80 to 175 °C, so any deposition by itself there, and the unlimited growth that follows from it, are probably false. As the precursor lands, a ligand already lets go of much of its hold on the metal, so its binding includes that, and its first barriers aren't those of the whole molecule. Whether a search finds such a form is partly chance, and can make similar precursors' binding differ by over 2 eV. The precursor's carbon has no sink in the model's main runs, so any that stays shuts the face, and limits the growth by assumption. A lack of deposition by the precursor alone, or a window's upper end, is therefore no sign that it's stable. In the other limit, if its carbon can also become graphite with no barrier, which may be too easy, the precursor alone first goes on depositing at 50 °C in rev-vdW-DF2. Only bare C atoms and chains become graphite, so any other fragments can jam the face, and delay that by over 100 K.", "rev-vdW-DF2": {"outcomes": {"50 to 650 °C": "unlimited growth"}, "°C": [100, 150, 200, 250, 300, 350, 400], "Cu in a cycle": [1000, 2500, 14000, 65000, 130000, 130000, 120000], "Cu from the precursor alone, with no sink for its carbon": [1000, 2500, 14000, 65000, 130000, 130000, 120000], "Cu from the precursor alone, if its residues can form solids, and its carbon graphite, with no barrier": [1000, 2500, 14000, 65000, 130000, 130000, 120000], "C left in broken ligands by its first dose": [0, 0, 0, 0, 0, 0, 0]}, "r²SCAN+rVV10": {"outcomes": {"50 to 325 °C": "unlimited growth", "350 to 625 °C": "unlimited growth, with solid C favoured", "650 °C": "unlimited growth"}, "°C": [100, 150, 200, 250, 300, 350, 400], "Cu in a cycle": [330, 760, 5400, 22000, 82000, 130000, 120000], "Cu from the precursor alone, with no sink for its carbon": [330, 760, 5400, 22000, 82000, 130000, 120000], "Cu from the precursor alone, if its residues can form solids, and its carbon graphite, with no barrier": [330, 760, 5400, 22000, 82000, 130000, 120000], "C left in broken ligands by its first dose": [0, 0.13, 0.042, 0.024, 0.014, 0.0089, 0.43]}, "optB88-vdW": {"outcomes": {"50 to 650 °C": "unlimited growth"}, "°C": [100, 150, 200, 250, 300, 350, 400], "Cu in a cycle": [88, 910, 8300, 38000, 120000, 130000, 120000], "Cu from the precursor alone, with no sink for its carbon": [88, 910, 8300, 38000, 120000, 130000, 120000], "Cu from the precursor alone, if its residues can form solids, and its carbon graphite, with no barrier": [88, 910, 8300, 38000, 120000, 130000, 120000], "C left in broken ligands by its first dose": [0, 0, 0, 0, 0, 0, 0]}, "RPBE": {"outcomes": {"50 to 650 °C": "no growth of Cu"}, "°C": [100, 150, 200, 250, 300, 350, 400], "Cu in a cycle": [0, 0, 0, 0, 0, 0, 0], "Cu from the precursor alone, with no sink for its carbon": [0, 0, 0, 0, 0, 0, 0], "Cu from the precursor alone, if its residues can form solids, and its carbon graphite, with no barrier": [0, 0, 0, 0, 0, 0, 0], "C left in broken ligands by its first dose": [0, 0, 0, 0, 0, 0, 0], "at_400_°C_where_the_cycles_give_no_growth": {"left_on_each_nm2": {}, "most_limiting_step": "Cu(dmap)2* → Cu(dmap)* + dmap*, in the dose and purge of Cu(dmap)2. Its barrier on the bare face is 0.59 eV. Made ten times faster both ways, it raises the growth a few cycles later from 2.9e-06 to 2.1e-05, the most of 12 tried that pile up no residue. Over the last 20 of 200 more cycles the mean growth is 2.1e-05 with that haste, and 2.9e-06 without."}}, "rev-vdW-DF2, if every adsorbate crowds every other": {"50 to 650 °C": "unlimited growth"}}, "one_simulated_cycle": {"about": "Cycle 3 of rev-vdW-DF2's simulation at 50 °C, on each nm². Only the largest amounts are given.", "doses": [{"dose": "Cu(dmap)2", "gases_given_off_less_taken_up": {"CH3N(CH3)CH2C(CH3)O(g)": 2600, "Cu(dmap)2(g)": -1600, "H2(g)": 1100, "Hdmap(g)": 490}, "left_after_its_purge": {"dmap*": 2.0, "H*": 0.87}}, {"dose": "CH3CH(CH3)OH", "gases_given_off_less_taken_up": {"H2(g)": 0.4, "CH3N(CH3)CH2C(CH3)O(g)": 0.24}, "left_after_its_purge": {"dmap*": 1.8, "H*": 0.31}}]}, "simulated_window_up_to_400_°C": {"rev-vdW-DF2": "none", "r²SCAN+rVV10": "none", "optB88-vdW": "none", "RPBE": "none", "agreement": "No functional has one.", "rev-vdW-DF2, if every adsorbate crowds every other": "none"}}